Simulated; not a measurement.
{"formula": "Cu7Ag", "space_group": "P4/mmm", "property": "electric field gradients and quadrupole couplings", "method": {"name": "r²SCAN", "program": "dft", "known_error": "In our tests on 74 crystals, 83 quadrupole couplings of various elements lay typically 10% from the measured ones, and within 25% four times in five, though small ones can be far off."}, "caution": "Some of these results are doubtful; see the notes after them.", "values": {"sites": null}, "structure": {"cell": {"a": 2.639, "c": 14.022}, "sites": [["Cu", "1a", 0, 0, 0], ["Cu", "2g", 0, 0, 0.238], ["Cu", "2h", 0.5, 0.5, 0.119], ["Cu", "2h", 0.5, 0.5, 0.3568], ["Ag", "1b", 0, 0, 0.5]], "relaxed_in": "r²SCAN", "starting_structure": "a calculated one from the Open Quantum Materials Database"}, "ground_state": {"method": "r²SCAN", "program": "dft", "energy_above_hull_meV_per_atom": 50, "magnetic_order": "none"}, "notes_on_the_results": {"notes": ["The gradients are for atoms at rest. Vzz is the tensor's principal value of largest size, in 10²¹ V/m², and η its asymmetry. C_Q is the size of eQVzz/h, for ⁶³Cu, which has spin 3/2 and Q = −220 mb (Stone, IAEA, INDC(NDS)-0833, 2021). A site's number counts its element's sites in the structure's order. None is given as a value, since a gradient at Cu didn't settle.", "The gradient at Cu1 didn't settle, since its Vzz of about −0.05 changes by 0.04 on a coarser mesh of k-points.", "The gradient at Cu2 didn't settle, since its Vzz of about +0.06 changes by 0.07 on a coarser mesh of k-points.", "At Cu3, Vzz = +0.063 along c and η = 0, so ⁶³Cu has C_Q = 0.334 MHz and its NQR line at 0.167 MHz. A coarser mesh of k-points changes it by 51%.", "At Cu4, Vzz = −0.149 along c and η = 0, so ⁶³Cu has C_Q = 0.793 MHz and its NQR line at 0.397 MHz.", "By Löwdin's projections, Cu3's d orbitals hold 9.81 electrons, and dxy + dx²−y² − (dxz + dyz)/2 − dz² is 0.00, with z along the axis of Vzz; Cu4's d orbitals hold 9.82 electrons, and dxy + dx²−y² − (dxz + dyz)/2 − dz² is 0.00, with z along the axis of Vzz. These counts move charge from anions to cations, so they compare only between sites with like neighbours, and to about 0.03 electron. A positive imbalance makes Vzz more positive, but uneven p orbitals, which aren't counted, often outweigh it.", "Vzz at other sites: Ag +1.27.", "At another element's site that isn't called unsure, a coarser mesh of k-points may change the gradient by up to a quarter, or by 0.04 × 10²¹ V/m² where it is small."]}, "run_times": {"this_property": ["r²SCAN single point with electric field gradients (8 atoms, 3,872 k-points): 21 s on 16 vCPUs (AMD EPYC).", "r²SCAN single point with electric field gradients (8 atoms, 1,944 k-points): 43 s on 4 vCPUs (AMD EPYC).", "r²SCAN single point (8 atoms, 900 k-points): 28 s on 4 vCPUs (AMD EPYC).", "Together these used 10 vCPU-minutes."]}}